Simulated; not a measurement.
{"formula": "SrSnSiS4", "space_group": "P2_1/m", "property": "surface energy and band edges", "of": {"face": "(0 0 1)", "termination": "Sn, with S at 1.52 Å beneath it as cut"}, "method": {"name": "r²SCAN on a slab, with HSE06 for the band edges that are marked so", "program": "dft", "known_error": "In our tests on ten faces, ionisation energies were on average 0.4 eV off in HSE06 and 0.8 in r²SCAN, and up to 1.1 and 1.7 too low (MgO), and seven faces' affinities 0.3 and 0.4 eV off on average, and up to 0.9 and 1.2; the surface energy is untested."}, "notes": ["The cut isn't flat, but goes round some atoms.", "The cut breaks 9.4 Sn–S (2.90 Å) bonds per nm², for the two new faces together.", "The slab is bare and stoichiometric. A learned potential (PET-OMat) chose its cut and starting positions, from which r²SCAN relaxed it, with its middle held. A reconstruction may have been missed.", "The values leave out spin–orbit coupling.", "The remaining notes are on the crystal's structure and ground state.", "The gap in r²SCAN is typically 20 to 30% too narrow, by our tests."], "caution": "Some of these results are doubtful; see the notes after them.", "structure": {"cell": {"a": 6.546, "b": 6.534, "c": 8.404, "beta": 107.64}, "sites": [["Sr", "2e", 0.2242, 0.25, 0.0427], ["Sn", "2e", 0.2343, 0.25, 0.5496], ["Si", "2e", 0.7807, 0.25, 0.2152], ["S", "2e", 0.5725, 0.25, 0.3601], ["S", "2e", 0.6455, 0.25, 0.9542], ["S", "4f", -0.0033, -0.0004, 0.7177]], "relaxed_in": "r²SCAN", "starting_structure": "a calculated one from the Alexandria database", "slab": {"atoms": 42, "thickness_A": 24.0, "surface_cell": {"a": 6.53, "b": 6.55, "gamma": 90.0}}}, "values": {"surface_energy_J_per_m2": null, "ionisation_energy_eV": 5.33, "electron_affinity_eV": 3.02, "ionisation_energy_hse06_eV": 5.57, "electron_affinity_hse06_eV": 2.82, "gap_at_face_eV": 2.31, "tensile_surface_stress_averaged_over_directions_N_per_m": -0.1, "outer_atoms_move_out_from_slab_middle_A": {"Sn": -0.48}}, "ground_state": {"method": "r²SCAN", "program": "dft", "energy_above_hull_meV_per_atom": 44, "magnetic_order": "none"}, "notes_on_the_results": {"notes": ["Relaxed in a learned potential, the crystal would itself distort in this face's cell. That may have lowered the surface energy by up to 0.13 J/m², so it isn't given as a value. The slab's free planes may have distorted too, so its other values are less sure.", "Another cut of this face, which the learned potential puts about as low or lower, wasn't calculated to the end or failed a check."]}, "run_times": {"this_property": ["The learned potential PET-OMat, first guess at the structure, which DFT may not use (14 atoms): 10 s on 4 vCPUs (AMD EPYC).", "The learned potential PET-OMat, screening and relaxations of candidate slabs, 3 runs (at most 128 atoms): from 59 s (1 face) to 5.0 min (14 faces) on 16 vCPUs (AMD EPYC), summing to 7.4 min.", "r²SCAN relaxation in a fixed cell, 8 runs (cell with vacuum): from 16 s (28 atoms, 6 k-points, 4 steps) to 39 s (42 atoms, 6 k-points, 9 steps) on 16 vCPUs, summing to 3.5 min.", "r²SCAN single point, 9 runs (cell with vacuum): from 8 s (42 atoms, 4 k-points) to 51 s (42 atoms, 16 k-points) on 16 vCPUs, summing to 4.0 min.", "r²SCAN single point, 6 runs: from 18 s (14 atoms, 48 k-points) to 41 s (28 atoms, 4 k-points, cell with vacuum) on 4 vCPUs (Intel Xeon), summing to 2.6 min.", "r²SCAN single point with band energies, 4 runs (cell with vacuum): from 23 s (42 atoms, 12 k-points, bands at 16 k-points) to 47 s (56 atoms, 8 k-points, bands at 17 k-points) on 16 vCPUs (AMD EPYC), summing to 2.2 min.", "r²SCAN single point with band energies, 2 runs (14 atoms, bands at 1 k-point): 12 s (30 k-points) and 12 s (24 k-points) on 4 vCPUs (Intel Xeon).", "HSE06 single point with band energies (14 atoms, 30 k-points, bands at 5 k-points): 16 s on 16 vCPUs (AMD EPYC).", "HSE06 single point, 4 runs (4 k-points, cell with vacuum): from 17 s (28 atoms) to 48 s (42 atoms) on 16 vCPUs, summing to 1.9 min.", "Together these used 5.3 vCPU-hours.", "These runs were for 4 cuts of its faces together."]}}